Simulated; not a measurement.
{"formula": "Na3CuAs3", "space_group": "C2/m", "property": "relaxed structure and formation energy", "method": {"name": "r²SCAN", "program": "dft", "known_error": "On compounds other than oxides and halides in our tests, it missed measured formation enthalpies by 0.06 eV per atom and volumes by 1.6% on average. Its competing phases and elements may have used any of our builds. Put on one zero, their energies agreed within 0.13 meV per atom in nine of ten, but about one magnetic run in fifty ended in another state."}, "notes": ["A learned potential took the relaxation's first steps, and DFT finished it. No distortion of lower symmetry was looked for, except any that an order of spins or orbitals brings, so the crystal may be unstable against one.", "The hull is built from a list of measured and predicted phases of these elements, in the same method. Most of those were relaxed by a learned potential and then loosely by DFT, which in a few left the potential's cell as it was.", "In our tests the cohesive energies of 22 transition metals missed by 0.4 eV per atom on average, and a compound carries its elements' errors in proportion.", "The states at the Fermi level are averaged over about 0.1 eV.", "A label such as Na1 counts that element's sites, in the structure's order.", "The formation energy is relative to bcc Na, fcc Cu and black As (not its usual form).", "Our list of phases has no other structure of this formula, so none was compared."], "structure": {"cell": {"a": 10.496, "b": 4.379, "c": 13.569, "beta": 111.62}, "sites": [["Na", "4i", 0.0227, 0, 0.3749], ["Na", "4i", 0.0991, 0, 0.918], ["Na", "4i", 0.251, 0, 0.2299], ["Cu", "4i", 0.2556, 0, 0.5951], ["As", "4i", 0.371, 0, 0.4617], ["As", "4i", 0.3907, 0, 0.9231], ["As", "4i", 0.4504, 0, 0.7648]], "relaxed_in": "r²SCAN", "before_relaxation": {"source": "a calculated one from the Alexandria database", "space_group": "C2/m", "cell": {"a": 10.603, "b": 4.432, "c": 13.735, "beta": 111.48}, "sites": [["Na", "4i", 0.0227, 0, 0.3747], ["Na", "4i", 0.0992, 0, 0.9175], ["Na", "4i", 0.2514, 0, 0.2303], ["Cu", "4i", 0.2555, 0, 0.5957], ["As", "4i", 0.3702, 0, 0.4624], ["As", "4i", 0.3907, 0, 0.923], ["As", "4i", 0.4503, 0, 0.7641]]}}, "values": {"formation_energy_eV_per_atom": -0.43, "energy_above_hull_meV_per_atom": 20, "cohesive_energy_eV_per_atom": 2.68, "band_gap_eV": 0.0, "states_at_fermi_level_per_eV_per_atom": 0.25, "unenhanced_sommerfeld_coefficient_mJ_per_K2_per_mol_of_atoms": 0.58, "density_g_per_cm3": 4.09, "volume_Å3_per_atom": 20.71, "magnetic_order": "none", "dimensions_of_bonding": 3, "is_polar": false, "nearest_neighbours_Å": {"As–As": 2.45, "Cu–As": 2.45, "Na–As": 2.93}, "neighbours": {"Na1": "7 As at 2.98 to 3.40 Å and 4 Cu (2 at 3.09 and 2 at 3.11 Å)", "Na2": "7 As at 3.03 to 3.11 Å", "Na3": "6 As at 2.93 to 3.11 Å", "Cu": "4 As (1 at 2.45, 1 at 2.52 and 2 at 2.53 Å) and 4 Na (2 at 3.09 and 2 at 3.11 Å)", "As1": "1 As at 2.52 Å, 3 Cu (1 at 2.52 and 2 at 2.53 Å) and 6 Na at 2.93 to 3.40 Å", "As2": "2 As at 2.45 and 2.47 Å (106° apart) and 7 Na at 3.01 to 3.11 Å", "As3": "1 As at 2.45 Å, 1 Cu at 2.45 Å (As–As–Cu 115°) and 7 Na at 2.98 to 3.11 Å"}, "shortest_distances_of_other_pairs_Å": {"Cu–Cu": 3.35, "Na–Na": 3.48}, "lowest_mixture_of_other_formulas": [{"formula": "NaAs", "space_group": "P2_1/c", "share_of_atoms": 0.629, "formation_energy_eV_per_atom": -0.516, "structure_is_from": "the Materials Project"}, {"formula": "Na3Cu3As2", "space_group": "R-3m", "share_of_atoms": 0.229, "formation_energy_eV_per_atom": -0.379, "structure_is_by_analogy": true}, {"formula": "NaCu2As2", "space_group": "I4/mmm", "share_of_atoms": 0.143, "formation_energy_eV_per_atom": -0.271, "structure_is_from": "OQMD"}], "energy_above_that_mixture_meV_per_atom": 20}, "notes_on_the_results": {"notes": ["Through its 7 As, Na1 shares faces with 4 Na and 3 Cu, edges with 7 Na and 1 Cu, and corners with 10 Na and 6 Cu. Through its 7 As, Na2 shares faces with 4 Na, edges with 10 Na, and corners with 8 Na and 2 Cu. Through its 6 As, Na3 shares faces with 2 Na, edges with 9 Na and 2 Cu, and corners with 10 Na (Na–As–Na 133 to 153°) and 2 Cu. Through its 4 As, Cu shares faces with 3 Na, edges with 3 Na and 2 Cu, and corners with 10 Na and 2 Cu (Cu–As–Cu 120°).", "The relaxed crystal is itself among the listed phases, one from Alexandria.", "No moments survive from a start with parallel spins.", "Its electrons could fill whole bands, but these overlap the next by at least 1.72 eV."]}, "run_times": {"relaxation_and_ground_state": ["The learned potential PET-MAD, first guess at the structure, which DFT may not use (14 atoms): 13 s on 4 vCPUs (AMD EPYC).", "r²SCAN single point, 2 runs (14 atoms): 17 s (36 k-points, spin-polarised) and 24 s (128 k-points, light settings) on 4 vCPUs.", "r²SCAN single point, 2 runs (14 atoms): 14 s (400 k-points) and 14 s (128 k-points, spin-polarised, light settings) on 16 vCPUs (AMD EPYC).", "r²SCAN relaxation (14 atoms, 144 k-points, 5 steps): 30 s on 16 vCPUs (AMD EPYC).", "r²SCAN single point with band energies (14 atoms, 144 k-points, bands at 236 k-points): 25 s on 16 vCPUs (AMD EPYC).", "Together these used 26 vCPU-minutes."]}}